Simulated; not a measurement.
{"formula": "Lu3Ga5O12", "space_group": "Ia-3d", "property": "point defect", "of": {"defect": "interstitial O"}, "method": {"name": "r²SCAN supercell at one k-point, searched from several starting structures in PBEsol, corrected for its size, and set against HSE06's band edges", "program": "VASP 6.6.1, with our DFT code for the band edges and the permittivity, and pydefect 0.10.1 for the correction"}, "notes": ["The remaining notes are on the crystal's structure and ground state.", "The gap in r²SCAN is typically 20 to 30% too narrow, by our tests."], "caution": "Some of these results are doubtful; see the notes after them.", "structure": {"cell": {"a": 12.172}, "sites": [["Lu", "24c", 0.125, 0, 0.25], ["Ga", "16a", 0, 0, 0], ["Ga", "24d", 0.375, 0, 0.25], ["O", "96h", 0.0266, 0.0569, 0.6505]], "relaxed_in": "r²SCAN", "starting_structure": "a calculated one from the Materials Project"}, "values": {"host_band_gap_eV": 5.2, "stable_charges": [2, 1, 0, -2], "transition_levels": [{"charges": "+2/+1", "above_valence_band_eV": 0.17, "below_conduction_band_eV": 5.04}, {"charges": "+1/0", "above_valence_band_eV": 1.13, "below_conduction_band_eV": 4.07}, {"charges": "0/-2", "above_valence_band_eV": 3.32, "below_conduction_band_eV": 1.88}], "formation_energy_with_fermi_level_at_valence_band_top_eV": {"+2": 1.93, "+1": 2.1, "0": 3.23, "-1": 6.69, "-2": 9.87}, "formation_energy_with_fermi_level_in_mid_gap_eV": 3.23, "growth_for_these_energies": {"favours_the_defect": "most", "chemical_potentials_from_elements_at_0_K_eV": {"O": -1.1}, "in_equilibrium_with": ["O₂ gas at 1000 K and 1 bar"]}, "opposite_growth": {"chemical_potentials_from_elements_at_0_K_eV": {"O": -3.58}, "in_equilibrium_with": ["elemental Ga", "solid Lu₂O₃ from the Materials Project"], "adds_to_formation_energy_eV": 2.48}, "unpaired_electrons": {"+2": 0, "+1": 1, "0": 0, "-2": 0}, "capture_of_a_carrier": {"charge_before": -2, "captures": "hole", "zero_phonon_line_eV": 3.18, "relaxation_energy_eV": 1.43, "mean_phonon_energy_meV": 34, "huang_rhys_factor": 41.9, "classical_barrier_to_nonradiative_capture_eV": 0.54, "emission_peak_if_radiative_eV": 1.75, "emission_width_at_300_K_eV": 0.68}}, "ground_state": {"method": "r²SCAN", "program": "our DFT code", "energy_above_hull_meV_per_atom": 0, "magnetic_order": "none"}, "notes_on_the_results": {"notes": ["Charges from +2 to −2 were calculated, in a supercell of 80 atoms whose images lie 10.5 Å apart. There, at one mean-value k-point, away from Γ, VASP relaxed 18 defect structures with PBEsol, and then, with r²SCAN, the best at each charge that the defect held. A relaxation stops, often at its first step in the second functional, once it is predicted to gain under 4 meV more in the first or 8 meV in the second, and that gain is counted. One that runs out of steps may have up to 50 meV left. The size correction (after Kumagai and Oba) uses a static permittivity of 13.2.", "Aligned by the mean electrostatic potential, HSE06's valence-band top lies 0.84 eV below r²SCAN's, and its conduction-band bottom 0.33 eV above r²SCAN's, whose gap is 4.04 eV with the supercell's settings. Unless it is said below, a deep level stays put while those edges move, so its depth changes by that edge's shift.", "The level (0/−2) takes more than one electron at once (negative U), and there the charge −1 lies 0.14 eV higher.", "At a charge of −2, it has 3 Ga at 1.88 to 1.98 Å, 1 Lu at 2.18 Å and 1 O at 2.26 Å. At a charge of 0, it has 1 O at 1.49 Å, and one O atom has moved 0.8 Å away from it. At a charge of +1, with one unpaired electron and 82% of the atoms' spin on three O, it has 1 O at 1.43 Å. At a charge of +2, it has 1 O at 1.37 Å, and one Ga atom has moved 1.0 Å away from it.", "From its element at 0 K, whatever else that would form, it costs 1.10 eV less.", "At a charge of −2 the defect can capture a hole from the valence-band top, which frees 3.18 eV. The atoms then move, by 4.2 amu^½ Å in mass-weighted distance, and give 1.43 eV to phonons, so the emission peaks at 1.75 eV. Of that relaxation, 0.36 eV is the correction for the cell's size, mostly for the ions' polarisation beyond it. The motion and its forces are only those within the cell. By the forces that set off that motion, the phonons' mean energy is 34 meV, and so the Huang–Rhys factor is 42. That makes the band 0.52 eV wide at half its height in the cold, and 0.68 eV at 300 K. The two states' parabolas cross 0.54 eV up, which is the classical barrier to capture without light. Any error in HSE06's gap passes into these energies. This capture is at the level (−1/−2), 3.18 eV above the valence-band top and 2.03 eV below the conduction-band bottom. That isn't among the levels above, since the state at a charge of −1 misses being stable by 0.14 eV where it comes nearest. In that state, with one unpaired electron and 75% of the atoms' spin on two O, it has 3 Ga at 1.91 to 2.06 Å, 2 O at 2.12 to 2.27 Å and 1 Lu at 2.52 Å, and one O atom has moved 0.8 Å away from it. Stiff modes rule the phonons' mean energy, so the Huang–Rhys factor is a lower bound. The hole is taken from its band's edge, though by this method it first traps itself in this crystal, by 0.48 eV, which would lower the zero-phonon line by as much. In our tests in GaN, this method's emission peaks were 0.15 to 0.9 eV too low.", "That near the valence-band top, and at so high a charge, (+2/+1) may not lie in the gap at all, given the error of the correction for the cell's size.", "O₂ is taken as no richer than at 1000 K and 1 bar, and all else is at 0 K. With the Fermi level less than 0.27 eV below the conduction-band bottom its energy is below zero, so it would form until it had pushed the Fermi level back.", "The level (+2/+1) lies inside r²SCAN's own valence band, and would leave the gap if it moved with that edge to HSE06's. By this method, the last hole at a charge of +2 is bound hardly more deeply, if at all, than one that traps itself in the perfect crystal, which gains 0.48 eV with its self-interaction avoided. So it may belong or pass to the host, and that charge may not be stable. Each charge's spin was chosen at a k-point that splits degenerate levels, and in PBEsol unless another came close there, so a higher one may be the true one. Only its likeliest places were calculated, so a lower one may have been missed. Only the nearest neighbours are listed, so longer bonds may be left out. HSE06 often makes so wide a gap too narrow, by a few tenths of an eV or, in the widest, by over 2 eV, so levels may lie further from one edge or both than is given, and one just inside the true gap may be missed. The edges' error also passes into the formation energies of charged states, and of those with a shallow or localised carrier."], "on_the_method": {"known_error": "This sort of defect wasn't checked systematically, but donors' levels deeper than 0.1 eV were 0.4 eV from measured ones on average, and anion vacancies' 0.6 eV; formation energies were 0.5 eV off for Schottky and Frenkel pairs, nearly all in halides, and a like calculation of neutral oxygen vacancies was 0.8 eV off."}}, "run_times": {"this_property": ["Our DFT code, r²SCAN single point (80 atoms, 3×3×3 k-mesh): 17 s on 16 vCPUs (AMD EPYC).", "Our DFT code, HSE06 single point (80 atoms, 2×2×2 k-mesh): 3.9 min on 32 vCPUs (AMD EPYC).", "Our DFT code, r²SCAN single point with band energies (80 atoms, 3×3×3 k-mesh, bands at 4 k-points): 20 s on 16 vCPUs (AMD EPYC).", "Our DFT code, r²SCAN DFPT Γ-point phonons, permittivity and Born charges with their ground state (80 atoms, 3×3×3 k-mesh, further k-points of its own for the field's response): 8.7 min on 16 vCPUs (AMD EPYC).", "pydefect, finite-size charge corrections, 17 runs: 2 to 3 s each on 4 vCPUs, summing to 35 s.", "Its runs, timed or not, include those on the perfect crystal, and any on an element, but not those behind its hull of competing phases."]}}